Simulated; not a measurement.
{"formula": "CsMnCmSe3", "space_group": "Cmcm", "property": "relaxed structure and formation energy", "method": {"name": "r²SCAN+rVV10", "program": "dft", "known_error": "On compounds of Pa to Cm in our tests, with or without rVV10, it missed over 50 measured formation enthalpies by 0.07 to 0.08 eV per atom and 147 volumes by 2.2% on average."}, "notes": ["DFT took every step of the relaxation. No distortion of lower symmetry was looked for, except any that an order of spins or orbitals brings, so the crystal may be unstable against one.", "The values with spin–orbit coupling rest on a further run, with no atom moved and the spins started along c. All the others leave it out. With Pa to Cm we haven't tested the coupling's effect on the formation energy against measurement, and it can differ much between functionals and between programs.", "The hull is built from a list of measured and predicted phases of these elements, in the same method. Most of those were relaxed by a learned potential and then loosely by DFT, which in a few left the potential's cell as it was.", "In our tests the cohesive energies of 22 transition metals missed by 0.4 eV per atom on average, and a compound carries its elements' errors in proportion.", "In our tests the cohesive energies of Th to Cm missed by up to 1 eV per atom.", "The density takes Cm's mass number as 247.", "A label such as Se1 counts that element's sites, in the structure's order.", "Our list of phases has no other structure of this formula, so none was compared.", "Nearly all the compounds of Cm from which the hull is built are copies of like elements' compounds, so a missing competing phase is likelier than usual.", "Curium has no stable isotope, so this crystal is radioactive.", "Its gap is called direct or indirect in the zone of the magnetic cell, which is twice as large as the crystal's primitive cell and folds its bands.", "Without a U, the gap in r²SCAN+rVV10 of a compound with moments on an open d shell can be several times too narrow.", "r²SCAN+rVV10 can choose the wrong magnetic order, or give one to a crystal that really has none."], "caution": "Some of these results are doubtful; see the notes after them.", "structure": {"cell": {"a": 4.236, "b": 15.719, "c": 11.197}, "sites": [["Cs", "4c", 0, 0.2606, 0.25], ["Mn", "4c", 0, 0.5406, 0.25], ["Cm", "4a", 0, 0, 0], ["Se", "4c", 0, 0.9473, 0.25], ["Se", "8f", 0, 0.3788, 0.5589]], "relaxed_in": "r²SCAN+rVV10", "before_relaxation": {"source": "a guess, made by putting other elements into another crystal's structure, with its cell estimated from like compounds, by learned potentials and a fit to DFT's volumes", "space_group": "Cmcm", "cell": {"a": 4.283, "b": 16.019, "c": 11.268}, "sites": [["Cs", "4c", 0, 0.2595, 0.25], ["Mn", "4c", 0, 0.5388, 0.25], ["Cm", "4a", 0, 0, 0], ["Se", "4c", 0, 0.9471, 0.25], ["Se", "8f", 0, 0.3833, 0.5579]]}}, "values": {"formation_energy_eV_per_atom": -1.626, "energy_above_hull_meV_per_atom": 0, "cohesive_energy_eV_per_atom": 4.37, "band_gap_eV": 2.04, "gap_is_direct": false, "least_direct_gap_eV": 2.06, "density_g_per_cm3": 5.99, "volume_Å3_per_atom": 31.06, "magnetic_order": "antiferromagnetic", "kind_of_order_is_decided_in_this_method": false, "net_moment_μB_per_formula_unit": 0.0, "formation_energy_with_spin_orbit_eV_per_atom": -1.616, "band_gap_with_spin_orbit_eV": 1.98, "dimensions_of_bonding": 3, "is_polar": false, "nearest_neighbours_Å": {"Mn–Se": 2.49, "Cm–Se": 2.92, "Cs–Se": 3.62}, "neighbours": {"Cs": "8 Se (2 at 3.62, 4 at 3.72 and 2 at 3.93 Å)", "Mn": "4 Se (2 at 2.49 and 2 at 2.58 Å) [MnSe₄ tetrahedron, angles 107 to 119°]", "Cm": "6 Se at 2.92 Å [CmSe₆ octahedron]", "Se1": "2 Mn at 2.58 Å (111° apart), 2 Cm at 2.92 Å and 2 Cs at 3.62 Å", "Se2": "1 Mn at 2.49 Å, 2 Cm at 2.92 Å and 3 Cs (2 at 3.72 and 1 at 3.93 Å)"}, "shortest_distances_of_other_pairs_Å": {"Mn–Cm": 3.57}, "lowest_mixture_of_other_formulas": [{"formula": "Cs2Mn3Se4", "space_group": "Ibam", "share_of_atoms": 0.5, "formation_energy_eV_per_atom": -1.233, "structure_is_from": "the Materials Project"}, {"formula": "Cm2Se3", "space_group": "Pnma", "share_of_atoms": 0.278, "formation_energy_eV_per_atom": -2.073, "structure_is_by_analogy": true}, {"formula": "CsCmSe2", "space_group": "P6_3/mmc", "share_of_atoms": 0.222, "formation_energy_eV_per_atom": -1.942, "structure_is_by_analogy": true}], "energy_above_that_mixture_meV_per_atom": -3}, "notes_on_the_results": {"notes": ["Through its 4 Se, Mn shares edges with 4 Cm, and corners with 2 Mn (Mn–Se–Mn 111°). Through its 6 Se, Cm shares edges with 4 Mn and 2 Cm, and corners with 2 Cm (Cm–Se–Cm 147°). That count leaves out Cs.", "The formation energy is relative to bcc Cs, antiferromagnetic δ-Mn (lower in r²SCAN+rVV10 than its usual form), antiferromagnetic distorted double hcp Cm and trigonal Se.", "The relaxed crystal is itself among the listed phases, one built by analogy with a form of CsGdMnSe₃.", "The magnetic order is undecided, since the lowest states are too close to rank with confidence.", "In rougher runs, whose k-points may differ, another magnetic order lies only 1.0 meV per Mn or Cm atom above the one that is given, and has a gap in r²SCAN+rVV10 that is about 0.8 eV narrower.", "In its magnetic order, a distortion shifts atoms by up to 0.01 Å, which is averaged out in the structure that is given."]}, "run_times": {"relaxation_and_ground_state": ["r²SCAN+rVV10 single point, 8 runs (spin-polarised): from 33 s to 99 s (both of those: 12 atoms, 24 k-points, light settings) on 4 vCPUs, summing to 7.1 min.", "r²SCAN+rVV10 single point, 7 runs (spin-polarised): from 19 s (24 atoms, 12 k-points, light settings) to 1.8 min (24 atoms, 60 k-points) on 16 vCPUs, summing to 5.5 min.", "r²SCAN+rVV10 relaxation, 3 runs (spin-polarised): from 2.5 min (12 atoms, 24 k-points, 6 steps) to 6.2 min (24 atoms, 12 k-points, 5 steps) on 16 vCPUs (Intel Xeon), summing to 12 min.", "r²SCAN+rVV10 single point with band energies, 4 runs (24 atoms, spin-polarised): from 2.2 min (8 k-points, bands at 16 k-points) to 9.2 min (60 k-points, bands at 50 k-points) on 16 vCPUs (Intel Xeon), summing to 23 min.", "r²SCAN+rVV10+SOC single point with band energies (24 atoms, 8 k-points, bands at 16 k-points): 14 min on 16 vCPUs (Intel Xeon).", "Together these used 15 vCPU-hours."]}}